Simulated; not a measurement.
{"formula": "Cu2AgZn2", "space_group": "C2/m", "property": "plasma frequency and Fermi velocity", "method": {"name": "r²SCAN", "program": "The DFT code and BoltzTraP2 26.3.1", "known_error": "In our tests on 28 metals, its plasma frequencies missed the measured ones by 13% in the median and were mostly too high, most of all in the magnets Fe and FeSn, at 1.7 and 2.6 times the measured."}, "notes": ["BoltzTraP2 interpolated the bands from 2295 irreducible k-points. The sums over the Fermi surface are at 300 K, without spin–orbit coupling. The plasma frequency is Drude's, unscreened. All electrons are taken to have one mean free path λ, which isn't calculated. Correlations that make electrons heavier are left out."], "structure": {"cell": {"a": 8.32, "b": 3.714, "c": 5.953, "beta": 132.74}, "sites": [["Cu", "4i", 0.1958, 0, 0.5987], ["Ag", "2a", 0, 0, 0], ["Zn", "4i", 0.4124, 0, 0.2202]], "relaxed_in": "r²SCAN", "starting_structure": "a calculated one from the Alexandria database"}, "values": {"plasma_frequency_eV": 8.9, "rms_fermi_velocity_1e5_m_per_s": 13.1, "resistivity_times_mean_free_path_1e-16_ohm_m2": 8.29, "lowest_plasma_frequency_eV": 7.97, "highest_plasma_frequency_eV": 9.6, "resistivity_times_mean_free_path_along_best_axis_1e-16_ohm_m2": 7.37, "resistivity_times_mean_free_path_along_worst_axis_1e-16_ohm_m2": 9.79}, "ground_state": {"method": "r²SCAN", "program": "dft", "energy_above_hull_meV_per_atom": 61, "magnetic_order": "none"}, "notes_on_the_results": {"notes": ["The plasma frequency is 9.60 eV at 16° from a, 9.04 along b and 7.97 at 16° from the normal to the ab plane, with a root mean square of 8.90. On their own k-mesh, these sums have 0.24 states per eV and atom at the Fermi level.", "The resistivity times λ is 7.37 × 10⁻¹⁶ Ω m² at 17° from a, 8.07 along b and 9.79 at 17° from the normal to the ab plane, with a harmonic mean of 8.29."]}, "run_times": {"this_property": ["r²SCAN single point with band energies, 3 runs (5 atoms, 672 k-points): from 22 s (bands at 296 k-points) to 27 s (bands at 320 k-points) on 4 vCPUs (Intel Xeon), summing to 74 s.", "r²SCAN single point with band energies, 3 runs (5 atoms, 672 k-points): from 7 s (bands at 1,148 k-points) to 8 s (bands at 814 k-points) on 16 vCPUs, summing to 22 s.", "BoltzTraP2, band interpolation and Boltzmann transport, 3 runs (5 atoms, 4 bands): from 8 s (296 irreducible k-points) to 33 s (2,295 irreducible k-points) on 4 vCPUs (AMD EPYC), summing to 51 s.", "Together these used 14 vCPU-minutes."]}}